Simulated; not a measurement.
{"formula": "Ga(IO3)3", "space_group": "P6_3", "property": "surface energy and band edges", "of": {"face": "(1 1 -2 0)", "termination": "O, with IO at 0.77 Å, half a plane of O at 0.91 Å, O at 1.23 Å, 2 I at 2.38 Å, half a plane of O at 2.49 Å, O at 2.77 Å, O at 2.93 Å and O at 3.56 Å beneath it as cut"}, "method": {"name": "r²SCAN on a slab", "program": "dft"}, "notes": ["The cut isn't flat, but goes round some atoms.", "The cut breaks 4.8 Ga–O (1.98 Å) bonds per nm², for the two new faces together.", "The slab is bare and stoichiometric. A learned potential (PET-OMat) chose its cut and starting positions, from which r²SCAN relaxed it, with its middle held.", "The values leave out spin–orbit coupling.", "The remaining notes are on the crystal's structure and ground state.", "The gap in r²SCAN is typically 20 to 30% too narrow, by our tests."], "caution": "Some of these results are doubtful; see the notes after them.", "values": {"surface_energy_J_per_m2": null, "ionisation_energy_eV": null, "electron_affinity_eV": null}, "structure": {"cell": {"a": 9.128, "c": 5.308}, "sites": [["Ga", "2b", "1/3", "2/3", 0], ["I", "6c", 0.0226, 0.3364, 0.642], ["O", "6c", 0.0482, 0.2207, 0.8928], ["O", "6c", 0.127, 0.5498, 0.7894], ["O", "6c", 0.1915, 0.7128, 0.2283]], "relaxed_in": "r²SCAN", "starting_structure": "a measured one from the Crystallography Open Database", "slab": {"atoms": 78, "thickness_A": 13.7, "surface_cell": {"a": 5.31, "b": 15.81, "gamma": 90.0}}}, "ground_state": {"method": "r²SCAN", "program": "dft", "energy_above_hull_meV_per_atom": 0, "magnetic_order": "none"}, "notes_on_the_results": {"notes": ["More than 3.5 Å below the face, neighbouring atoms move 2.5 Å against each other as the slab relaxes, so it may no longer be a piece of this crystal. So its figures are unreliable, and none is given as a value."], "on_the_method": {"known_error": "None applies, since it gives no value."}}, "run_times": {"this_property": ["The learned potential PET-OMat, first guess at the structure, which DFT may not use (26 atoms): 10 s on 4 vCPUs (Intel Xeon).", "The learned potential PET-OMat, screening and relaxations of candidate slabs, 5 runs: from 3.1 min (at most 128 atoms, 1 face) to 11 min (at most 128 atoms, 10 faces) on 16 vCPUs, summing to 27 min.", "r²SCAN relaxation in a fixed cell (52 atoms, 8 k-points, cell with vacuum, 11 steps): 4.2 min on 4 vCPUs (Intel Xeon Platinum 8488C).", "r²SCAN relaxation in a fixed cell, 3 runs (78 atoms, cell with vacuum): from 2.1 min (4 k-points, 13 steps) to 3.4 min (8 k-points, 11 steps) on 16 vCPUs (AMD EPYC), summing to 8.9 min.", "r²SCAN single point, 2 runs (cell with vacuum): 30 s (52 atoms, 12 k-points) and 72 s (78 atoms, 8 k-points) on 16 vCPUs (AMD EPYC).", "r²SCAN single point, 3 runs (26 atoms): from 23 s (48 k-points) to 6.0 min (540 k-points) on 4 vCPUs, summing to 7.0 min.", "r²SCAN single point (78 atoms, 36 k-points, cell with vacuum): 8 s on one H100 GPU.", "r²SCAN relaxation in a fixed cell, 4 runs (cell with vacuum): from 53 s (78 atoms, 8 k-points, 6 steps) to 12 min (130 atoms, 16 k-points, 12 steps) on 16 vCPUs (AMD EPYC), summing to 18 min.", "r²SCAN single point, 14 runs: from 12 s (78 atoms, 3 k-points, cell with vacuum) to 9.6 min (130 atoms, 36 k-points, cell with vacuum) on 16 vCPUs (AMD EPYC), summing to 35 min.", "r²SCAN single point, 2 runs (26 atoms): 22 s (45 k-points) and 35 s (36 k-points) on 4 vCPUs (AMD EPYC).", "r²SCAN single point with band energies, 3 runs (cell with vacuum): from 97 s (78 atoms, 12 k-points, bands at 18 k-points) to 12 min (130 atoms, 36 k-points, bands at 14 k-points) on 16 vCPUs (AMD EPYC), summing to 18 min.", "r²SCAN single point with band energies, 2 runs (26 atoms, bands at 1 k-point): 14 s (16 k-points) and 21 s (36 k-points) on 4 vCPUs (AMD EPYC).", "HSE06 single point with band energies (26 atoms, 16 k-points, bands at 2 k-points): 48 s on 16 vCPUs (AMD EPYC).", "HSE06 single point, 3 runs (cell with vacuum): from 75 s (52 atoms, 6 k-points) to 8.9 min (78 atoms, 6 k-points) on 16 vCPUs (AMD EPYC), summing to 12 min.", "Together these used 33 vCPU-hours and 8 s of an H100.", "These runs were for 6 cuts of its faces together."]}}